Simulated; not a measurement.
{"formula": "LuMnO3", "space_group": "P6_3cm", "property": "relaxed structure and ground state", "method": {"name": "PBE+U (U = 3.9 eV on Mn)", "program": "dft", "in_general": "The crystal is relaxed with density functional theory in a plane-wave PAW code, using PBE+U, with spin. That is PBE, a GGA functional, with Dudarev's U of 2.4 eV on V, 2.8 eV on Cr, 3.9 eV on Mn, 3.5 eV on Fe, 3.32 eV on Co, 6.2 eV on Ni, 4.38 eV on Mo and 6.2 eV on W. DFT starts from a learned potential's guess (PET-MAD or PET-OMat) where that lies near the starting structure, and from the starting structure too where the guess goes far. A few collinear magnetic orders are tried wherever a moment survives, and the relaxation keeps the starting symmetry unless such an order, or an order of the orbitals, lowers it. All this is at 0 K, for perfectly ordered crystals, without zero-point energy, spin–orbit coupling or long-range dispersion forces. Each U acts on the metal's d orbitals, made orthogonal to its neighbours' orbitals. The values are those that Wang et al. use (2021, Sci. Rep. 11, 15496), but we refitted V's, Cr's and Fe's to measured enthalpies, since theirs act on other orbitals and are too strong on these. With a U the d electrons can settle in several states. So where a magnetic ion's electrons have a choice of orbitals, or a magnet has little or no gap, the DFT code searches for the lowest state within the cell. Where its orbitals have less symmetry than the crystal, the atoms are free to follow.", "caveats": ["The reference energies of O₂, F₂, Cl₂ and each metal with a U, and most values of U, were fitted to measured formation enthalpies, which may have included this crystal's."]}, "caution": "Some of these results are doubtful; see the notes after them.", "structure": {"cell": {"a": 6.113, "c": 11.477}, "sites": [["Lu", "2a", 0, 0, 0], ["Lu", "4b", "1/3", "2/3", 0.0452], ["Mn", "6c", 0.3335, 0, 0.2755], ["O", "2a", 0, 0, 0.3026], ["O", "4b", "1/3", "2/3", 0.2523], ["O", "6c", 0.305, 0, 0.1102], ["O", "6c", 0.3616, 0, 0.4403]], "relaxed_in": "PBE+U (U = 3.9 eV on Mn)", "starting_structure": "a measured one from the Crystallography Open Database", "before_relaxation": {"space_group": "P6_3cm", "cell": {"a": 6.038, "c": 11.361}, "sites": [["Lu", "2a", 0, 0, 0], ["Lu", "4b", "1/3", "2/3", 0.0436], ["Mn", "6c", 0.3355, 0, 0.2747], ["O", "2a", 0, 0, 0.3024], ["O", "4b", "1/3", "2/3", 0.2549], ["O", "6c", 0.307, 0, 0.1097], ["O", "6c", 0.3614, 0, 0.4377]]}}, "values": {"volume_Å3_per_atom": 12.38, "density_g_per_cm3": 7.45, "formation_energy_eV_per_atom": -2.934, "band_gap_eV": 1.08, "least_direct_gap_eV": 1.08, "magnetic_order": "ferrimagnetic", "net_spin_moment_μB_per_formula_unit": 1.33, "largest_atomic_spin_moment_μB": 3.33}, "measured": ["Measured at 293 K: a = 6.038 Å and c = 11.361 Å (Acta Crystallographica E, 2001; COD 2200582). The relaxed volume is 3.5% larger. In the measured cell, the relaxed fractional coordinates put every atom within 0.04 Å of its measured place."], "notes_on_the_results": {"notes": ["Relaxed LuMnO₃: space group P6_3cm, 30 atoms in the primitive cell, 12.38 Å³ per atom, 7.45 g/cm³", "Neighbours: Lu1 and Lu2 have 7 O at 2.25 to 2.38 Å. Mn has 5 O (2 at 1.90, 2 at 2.05 and 1 at 2.06 Å) [MnO₅ trigonal bipyramid]. O1 and O2 have 3 Mn at 2.05 to 2.06 Å and 1 Lu at 2.27 to 2.38 Å. O3 and O4 have 1 Mn at 1.90 Å and 3 Lu at 2.25 to 2.31 Å. The shortest Lu–Mn distance is 3.29 Å, Mn–Mn 3.53 Å and Lu–Lu 3.53 Å.", "Formation energy: −2.934 eV per atom, from hcp Lu (space group P6_3/mmc), Mn's fitted energy and O₂'s fitted energy.", "Magnetism: undecided, since the lowest states are too close to rank with confidence. One has opposed spins and no net moment, and the results here are for another, which is ferrimagnetic, with a net moment of 1.33 μB per formula unit (μ₀M = 0.251 T). Spins are opposed in 2/3 of the Mn–Mn pairs at 3.53 Å. The moments within atomic spheres, whose radii are about 0.4 of each atom's shortest bond and so grow with it, are Mn 3.33 and −3.28 μB.", "No state is clearly lower than this one, of those found from 13 collinear starts. On the structure relaxed from parallel spins, rougher runs with fewer k-points give the states these energies in meV per Mn, by the share of Mn–Mn pairs that are opposed: this order (2/3 at 3.54 Å, 4/9 at 6.09 Å and none at 6.13 Å), −1.1; 2/3 at 3.54 Å, 5/9 at 6.09 Å and none at 6.13 Å, −0.9; 2/3 at 3.54 Å, 1/3 at 6.09 Å and 2/3 at 6.13 Å, −0.8; 1/3 at 3.54 Å, 1/3 at 6.09 Å and none at 6.13 Å, −0.2; parallel, 0. With each relaxed and with the full k-points, this state lies 2.1 meV per Mn below parallel spins. The gap depends on the order: in PBE+U and on the same k-points, the other state, with opposed spins and no net moment, has a gap that is 0.07 eV wider. The list leaves out further states, from +0.4 up. In the list, the states at −0.2 and 0 are metals.", "Occupations of the d shells' natural orbitals, out of 1 for each spin, with U = 3.9 eV on Mn: Mn, majority 1.00 × 2, 0.99 × 2, 0.51 and minority 0.25, 0.09 × 2, 0.08 × 2.", "These electrons may settle in several states, and this is the lowest that a search found in this cell.", "Band gap (PBE+U): 1.08 eV, direct, at Γ. Both edges belong to the majority spin. The valence bands are as high at a point near k = (0.14, 0, 0), to within 0.01 eV. Here k is in the reciprocal axes of the conventional cell."], "on_the_method": {"caveats": ["Its ground state is ferrimagnetic by opposed spins, unequal in size or number, on sites that are all alike in the starting structure."]}}, "run_times": {"this_calculation": ["PBE+U single point, 8 runs (30 atoms, spin-polarised): from 22 s to 49 s (both of those: 18 k-points, light settings) on 4 vCPUs (AMD EPYC), summing to 4.8 min.", "PBE+U single point, 14 runs (spin-polarised): from 26 s (60 atoms, 50 k-points, light settings) to 2.1 min (60 atoms, 160 k-points) on 16 vCPUs, summing to 14 min.", "PBE+U search for the lowest filling of the orbitals, 2 runs (30 atoms, spin-polarised, light settings): 28 s (12 k-points) and 80 s (18 k-points) on 4 vCPUs (AMD EPYC).", "PBE+U relaxation, 3 runs (spin-polarised): from 64 s (60 atoms, 16 k-points, 5 steps) to 81 s (30 atoms, 144 k-points, 7 steps) on 16 vCPUs, summing to 3.7 min.", "PBE+U single point with band energies, 3 runs (30 atoms, 320 k-points, spin-polarised): from 64 s (bands at 12 k-points) to 2.9 min (bands at 52 k-points) on 16 vCPUs (AMD EPYC), summing to 5.3 min.", "Together these used 6.5 vCPU-hours."]}}